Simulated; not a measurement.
{"formula": "K9BiP4S16", "space_group": "P2_12_12", "property": "refractive index and optical absorption", "method": {"name": "r²SCAN with spin–orbit coupling, by independent particles, with the shift that would give HSE06's gap without the coupling, and without excitons, local fields or phonons", "program": "dft", "known_error": "In our tests it missed 15 measured gaps of compounds of Tl, Pb or Bi by 0.4 eV on average, mostly too low, and eight refractive indices were 4% too high."}, "notes": ["Each transition is smeared by 0.1 eV, which limits how well an onset is placed.", "Local fields, which are strong in a molecule or a molecular ion, would lower the index most along its bonds, and can halve the birefringence.", "The remaining notes are on the crystal's structure and ground state.", "Without spin–orbit coupling, the gap in r²SCAN+rVV10 of a compound of Pb, Bi or Po can be far wider than the real one, as it is in PbTe and Bi₂Te₃.", "With spin–orbit coupling a gap in r²SCAN+rVV10 is usually too narrow, so it needn't be nearer the real one than the gap without."], "caution": "The crystal's structure or ground state is in some doubt; see the notes after the results.", "values": {"refractive_index_at_long_wavelengths": 2.14, "electronic_permittivity": 4.59, "refractive_index_at_589_nm": 2.31, "refractive_index_at_589_nm_by_polarisation": {"along a": 2.24, "along b": 2.39, "along c": 2.29}, "birefringence_at_long_wavelengths": 0.087, "birefringence_at_589_nm": 0.148, "abbe_number": null, "onset_of_direct_absorption_at_1_per_μm_eV": 2.35, "onset_above_band_gap_eV": 0.0, "onset_of_direct_absorption_at_10_per_μm_eV": 3.23, "direct_absorption_at_589_nm_per_μm": 0, "efficiency_of_an_ideal_solar_cell_0.5_μm_thick_by_direct_absorption_percent": 15.0}, "structure": {"cell": {"a": 8.846, "b": 18.166, "c": 9.619}, "sites": [["K", "2a", 0, 0, 0.2318], ["K", "4c", 0.0047, 0.7492, 0.7516], ["K", "4c", 0.0292, 0.7737, 0.2384], ["K", "4c", 0.1265, 0.5889, 0.5177], ["K", "4c", 0.1421, 0.4238, 0.0051], ["Bi", "2a", 0, 0, 0.7242], ["P", "4c", 0.213, 0.8775, 0.5075], ["P", "4c", 0.2256, 0.1381, 0.9796], ["S", "4c", 0.0017, 0.1048, 0.9481], ["S", "4c", 0.0203, 0.1101, 0.5159], ["S", "4c", 0.1513, 0.607, 0.1876], ["S", "4c", 0.1913, 0.5871, 0.8481], ["S", "4c", 0.2013, 0.4172, 0.6727], ["S", "4c", 0.2067, 0.444, 0.3345], ["S", "4c", 0.2268, 0.2491, 1.0068], ["S", "4c", 0.2283, 0.2705, 0.4725]], "relaxed_in": "r²SCAN+rVV10", "starting_structure": "a measured one from the Crystallography Open Database"}, "ground_state": {"method": "r²SCAN+rVV10", "program": "dft", "energy_above_hull_meV_per_atom": 0, "magnetic_order": "none"}, "notes_on_the_results": {"notes": ["Every transition is moved up by 0.54 eV, which without the coupling would make the least direct gap 2.89 eV, as in HSE06. The coupling narrows r²SCAN's least direct gap by 0.54 eV, to 1.81 eV, which the shift makes 2.35 eV. It narrows r²SCAN's band gap by 0.54 eV, and the same change turns the 2.89 eV in HSE06 into 2.35 eV.", "The polarisations' onsets lie close together: their spread, from where one reaches 1 per μm to where all do, is 0.03 eV.", "Up to 9 eV, the mean ε₂, smoothed by 0.1 eV, has peaks of 2.1 at 3.5 eV, 4.2 at 5.4 eV and 6.7 at 8.8 eV.", "The mean index rises by 0.1388 from 656 to 486 nm, for an Abbe number of 9.4, which doesn't count, since the crystal absorbs at or near those wavelengths.", "Sunlight (AM1.5G) offers 8.2 mA/cm² above the band gap of 2.35 eV, of which a film 500 nm thick on a mirror, with no reflection at its front, absorbs 7.9. With only the radiative loss of a perfect absorber with that gap, a film's efficiency would be 15.0%.", "Without the coupling, by the same functional and shift, absorption would reach 1 per μm at 2.98 eV, which is 0.09 eV above its band gap of 2.89 eV; the spread between polarisations would be 0.14 eV; the index at 589 nm would be 2.23; the Abbe number would be 12.6; a film's efficiency would be 4.7%.", "The remaining notes are on the crystal's structure and ground state.", "The ground state's band edges weren't searched for again with spin–orbit coupling, so its gap with that may be too wide."]}, "run_times": {"this_property": ["r²SCAN single point, 2 runs (60 atoms): 18 s (8 k-points) and 34 s (24 k-points) on 16 vCPUs (AMD EPYC).", "r²SCAN single point with band energies, 2 runs (60 atoms, 8 k-points): 39 s (bands at 21 k-points) and 63 s (bands at 28 k-points) on 16 vCPUs (AMD EPYC).", "HSE06 single point with band energies (60 atoms, 4 k-points, bands at 6 k-points): 77 s on 32 vCPUs (AMD EPYC).", "r²SCAN+SOC single point with band energies (60 atoms, 8 k-points, with a search for the band edges over many further k-points): 2.0 min on 16 vCPUs (AMD EPYC).", "r²SCAN+SOC single point with independent-particle optics (60 atoms, 18 k-points, 144-point k-mesh for the optics, 978 bands): 50 min on 16 vCPUs (AMD EPYC).", "r²SCAN single point with independent-particle optics, 2 runs (60 atoms, 18 k-points, 489 bands): 2.2 min (k·p interpolation between the k-points) and 5.7 min (144-point k-mesh for the optics) on 16 vCPUs (AMD EPYC).", "Together these used 17 vCPU-hours."]}}